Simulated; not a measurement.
{"material": "amorphous SiO₂/largely crystalline HfO₂ with an oxide layer of 50% Dy and 50% Pa", "family": "dipole layers between amorphous silica and largely crystalline hafnia", "design": {"dopant": "Dy", "codopant": "Pa", "share": 50}, "added_cations_1e14_per_cm2": {"Dy": 3.63, "Pa": 3.63}, "method": "Learned potentials made this structure. NEP89 quenched the two films, and PET-MAD relaxed them, and then, with every mass set to 25 u, melted the middle of the stack at 5000 K, held it at 3200 K for 4.5 ps, cooled it to 1400 K in 9 ps and then to 100 K, and relaxed it. r²SCAN in our DFT code at 500 eV (PAW, Γ point, dipole correction) then relaxed it for up to 12 steps, towards 0.12 eV/Å. Atoms tagged 0 stayed where the potentials put them, and those tagged 2 moved as one body. The undoped stacks' and crystalline oxides' values were calculated beforehand in our DFT code, with the same PAW files. A threshold shift is the vacuum step of a blank, which is the same stack with a layer of HfO₂, less this stack's. The learned potential is poor for open 4f shells, so it melted Y in place of Dy, and only the DFT relaxation tells the two apart. There Dy is trivalent, with its 4f electrons held in the core, so their levels are left out of the gap.", "check_against_measurements": "This method missed its check: for six elements, differences between mean shifts were 0.32 V off, where 0.25 was allowed and predicting no change gives 0.44. That supports a large change's direction, and not its size. The other quantities are unchecked. Measured with Dy alone, in other stacks: about −0.25 V from a 1 nm cap, of which an unknown share reached the interface (Van Elshocht et al., Journal of Vacuum Science and Technology B 27, 209, 2009). No measured shift was compared for Pa.", "limits": "There is no silicon channel, gate metal or fixed charge, and the layer was put at the interface by hand. The potentials have no explicit long-range electrostatics. PET-MAD's energies favour large dipoles more than r²SCAN's do, so it probably exaggerates differences between layers. The slab's free faces can set its gap. The melt's height is fixed by an assumed volume for each oxide, which the added thickness mostly repeats.", "note": "This is one small glass. Its step scatters from glass to glass by 0.6 to 1.2 V, depending on the layer, so only the mean of many is a prediction. A state's shares are as our DFT code divides it among the atoms, and another division would give other shares.", "caution": "Some of these results are doubtful; see the notes after them.", "zero_of_the_shifts": "The blank only adds HfO₂ to HfO₂, which should shift nothing, yet its vacuum step lies 0.26 ± 0.05 V from that of the stack with no layer, for an unknown cause. So the zero of these shifts is unsure by about that much, and those from the blank were mostly more negative than the measured ones. This layer's mean shift is negative from the blank and positive from the stack with no layer, so the calculation doesn't show which way it moves a threshold.", "threshold_shift_of_all_cells_V": {"mean": -0.192, "standard_error": 0.068, "cells": 128, "mean_from_the_stack_with_no_layer": 0.073}, "r2SCAN": {"vacuum_step_hafnia_less_silica_eV": -1.843, "slab_gap_eV": 3.475, "highest_filled_state_shares": {"Si": 0.01, "O": 0.84, "Hf": 0.01, "Dy": 0.01, "Pa": 0.14}, "lowest_empty_state_shares": {"Si": 0.0, "O": 0.14, "Hf": 0.02, "Dy": 0.0, "Pa": 0.84}, "threshold_shift_V": -0.178, "largest_force_left_eV_per_angstrom": 0.113, "dopants": {"Dy": {"effective_coordination_number": 5.68, "oxygen_bond_angstrom": 2.265, "share_of_its_oxygens_on_Si": 0.25, "share_of_its_oxygens_on_Hf": 0.6}, "Pa": {"effective_coordination_number": 5.88, "oxygen_bond_angstrom": 2.197, "share_of_its_oxygens_on_Si": 0.18, "share_of_its_oxygens_on_Hf": 0.64}}, "Si_O_Si_bridges": 43, "oxygens_on_one_Si": 10, "O_O_bonds": 0}, "structure_from_the_learned_potentials": {"cell_angstrom": [10.5, 10.5, 29.0], "elements": "Si O O Si O O Si O O O O O O O O O O O Si Si O Si O O O O Si Si O O Si O O Si Si O Si O Si Si O O O O Si Si O O O O O O O Si Si O O O Si Si Si O O Si O O O Si O O O Si O Hf Hf O Hf O O O Hf O O Hf O O O O O O Hf Hf Hf O O O O Hf O Hf Hf O O Hf Hf O O Hf O Hf Hf O Hf O Hf O Hf O O O O O Hf O O Hf O O O Hf O O O O O O O O O O O Hf O Hf O O O Dy Dy O Dy O Pa Pa O O O O O Pa O O O Pa O O O Dy", "tags": "110110010111001001101111011001000100010100000111100100100011011010001010111222122112212221121211222211121221122221121111221122121121211221221112111111111111111111111111", "positions_angstrom": [[3.988, 10.459, 11.418], [3.245, 6.433, 9.771], [6.627, 9.704, 5.217], [0.989, 0.696, 11.152], [8.967, 6.383, 11.145], [6.718, 4.893, 7.411], [4.509, 2.993, 8.124], [5.9, 2.893, 8.941], [7.6, 8.615, 7.509], [4.01, 9.152, 12.36], [6.533, 6.041, 12.148], [9.028, 9.019, 9.666], [5.556, 5.339, 5.074], [1.045, 4.351, 5.734], [7.732, 8.913, 18.068], [8.348, 3.036, 8.074], [1.243, 9.675, 5.348], [7.326, 4.75, 9.994], [2.898, 5.45, 11.074], [0.204, 8.68, 6.124], [4.961, 7.785, 15.686], [9.211, 7.387, 15.185], [5.121, 1.036, 11.94], [0.568, 7.353, 9.884], [4.457, 6.346, 7.193], [9.841, 8.919, 14.902], [5.455, 4.908, 12.637], [7.862, 9.688, 6.294], [9.864, 2.401, 6.037], [10.209, 4.65, 9.675], [4.021, 10.445, 8.233], [7.293, 3.114, 5.626], [2.915, 6.08, 5.1], [0.826, 3.478, 9.679], [3.371, 5.82, 8.256], [4.822, 3.277, 6.544], [7.117, 3.914, 8.654], [0.946, 10.022, 10.02], [1.555, 5.878, 5.99], [7.394, 6.15, 10.813], [3.652, 4.265, 8.673], [3.831, 10.454, 5.113], [1.917, 5.953, 7.571], [3.85, 1.557, 8.323], [6.113, 4.17, 6.072], [6.174, 1.852, 12.872], [6.893, 7.404, 9.871], [2.328, 6.153, 12.446], [7.166, 9.489, 13.962], [1.891, 1.73, 5.966], [5.171, 9.845, 7.252], [1.958, 4.213, 10.592], [8.015, 0.734, 6.782], [0.844, 2.901, 6.47], [9.91, 6.207, 9.823], [9.223, 9.119, 5.616], [2.683, 10.059, 7.398], [0.941, 3.118, 8.084], [0.128, 8.848, 9.337], [8.054, 7.969, 8.879], [2.395, 0.167, 5.911], [4.314, 4.817, 11.514], [9.68, 6.295, 14.138], [8.362, 2.306, 6.603], [4.195, 10.03, 9.801], [4.749, 7.971, 5.194], [0.517, 7.113, 5.732], [4.431, 6.442, 5.579], [8.988, 6.657, 8.538], [0.293, 8.938, 7.731], [0.503, 2.102, 10.458], [5.069, 9.499, 5.653], [7.78, 5.873, 17.985], [6.608, 2.17, 19.845], [6.174, 2.252, 16.384], [3.744, 9.119, 22.107], [4.862, 7.37, 22.396], [6.227, 0.368, 23.868], [5.137, 3.966, 20.177], [3.743, 5.624, 22.108], [4.859, 0.369, 22.393], [2.027, 7.394, 15.108], [1.519, 0.093, 15.94], [7.525, 9.113, 23.497], [3.744, 2.122, 22.106], [2.37, 7.358, 20.07], [8.995, 5.616, 22.108], [6.271, 2.114, 21.91], [8.669, 0.363, 23.918], [10.294, 5.626, 18.559], [9.142, 7.382, 18.57], [2.276, 9.118, 23.5], [3.786, 7.318, 18.652], [3.42, 3.871, 23.92], [2.68, 5.592, 18.215], [7.678, 3.94, 19.775], [8.669, 3.862, 23.917], [4.859, 3.872, 22.394], [8.674, 7.365, 23.924], [7.522, 2.113, 23.494], [4.006, 0.37, 18.421], [4.983, 0.422, 16.564], [2.515, 8.798, 17.903], [2.274, 2.12, 23.496], [6.547, 5.655, 19.774], [0.978, 3.87, 23.87], [8.996, 9.113, 22.107], [1.22, 9.127, 19.793], [7.504, 3.884, 16.149], [10.113, 7.365, 22.399], [10.109, 3.865, 22.394], [1.025, 9.108, 21.916], [7.524, 5.614, 23.497], [10.415, 0.362, 20.227], [6.506, 9.094, 19.815], [3.426, 7.372, 23.926], [1.184, 2.095, 19.733], [10.33, 7.516, 20.252], [5.071, 0.306, 20.212], [5.074, 9.019, 18.333], [6.272, 9.111, 21.912], [6.232, 7.365, 23.87], [3.924, 3.906, 18.43], [2.449, 3.742, 19.934], [6.228, 3.868, 23.868], [2.274, 5.62, 23.5], [10.459, 2.047, 18.024], [1.021, 2.113, 21.912], [2.661, 2.211, 17.89], [1.101, 8.709, 16.326], [6.272, 5.615, 21.912], [1.958, 3.425, 14.592], [1.022, 5.614, 21.914], [10.456, 3.745, 20.245], [10.462, 9.112, 18.161], [3.42, 0.371, 23.918], [8.994, 2.112, 22.104], [7.654, 7.362, 20.078], [0.982, 7.364, 23.875], [0.978, 0.37, 23.869], [7.66, 2.139, 18.004], [1.303, 5.457, 19.837], [5.089, 7.341, 20.268], [10.11, 0.364, 22.394], [0.003, 0.312, 12.374], [9.91, 1.757, 14.916], [5.2, 5.788, 18.185], [8.97, 0.33, 18.254], [1.092, 5.456, 14.361], [6.025, 1.662, 14.482], [6.095, 5.637, 16.024], [0.049, 4.161, 16.286], [1.187, 2.231, 15.986], [9.025, 4.002, 17.778], [4.829, 3.75, 16.531], [7.628, 7.327, 15.563], [2.399, 0.322, 19.698], [4.949, 5.566, 14.033], [7.582, 0.358, 19.939], [8.878, 0.273, 13.839], [7.693, 1.411, 12.501], [10.034, 7.208, 16.607], [6.12, 3.464, 12.695], [6.405, 9.288, 15.96], [5.169, 2.1, 18.431], [7.832, 0.343, 16.16], [2.562, 0.767, 11.543], [3.772, 7.539, 13.696]]}, "structure_after_r2SCAN": {"cell_angstrom": [10.5, 10.5, 29.0], "elements": "Si O O Si O O Si O O O O O O O O O O O Si Si O Si O O O O Si Si O O Si O O Si Si O Si O Si Si O O O O Si Si O O O O O O O Si Si O O O Si Si Si O O Si O O O Si O O O Si O Hf Hf O Hf O O O Hf O O Hf O O O O O O Hf Hf Hf O O O O Hf O Hf Hf O O Hf Hf O O Hf O Hf Hf O Hf O Hf O Hf O O O O O Hf O O Hf O O O Hf O O O O O O O O O O O Hf O Hf O O O Dy Dy O Dy O Pa Pa O O O O O Pa O O O Pa O O O Dy", "tags": "110110010111001001101111011001000100010100000111100100100011011010001010111222122112212221121211222211121221122221121111221122121121211221221112111111111111111111111111", "positions_angstrom": [[4.044, 10.434, 11.348], [3.295, 6.42, 9.77], [6.627, 9.704, 5.217], [1.08, 0.679, 11.077], [8.905, 6.427, 11.118], [6.718, 4.893, 7.411], [4.509, 2.993, 8.124], [5.899, 2.898, 8.946], [7.6, 8.615, 7.509], [4.092, 9.164, 12.33], [6.39, 6.074, 12.024], [9.062, 9.012, 9.663], [5.556, 5.339, 5.074], [1.045, 4.351, 5.734], [8.014, 8.669, 17.571], [8.348, 3.036, 8.074], [1.243, 9.675, 5.348], [7.313, 4.779, 9.973], [2.973, 5.331, 10.977], [0.204, 8.68, 6.124], [5.132, 7.457, 15.499], [9.398, 7.222, 14.708], [5.206, 1.029, 11.725], [0.57, 7.32, 9.891], [4.457, 6.346, 7.193], [9.944, 8.788, 14.499], [5.507, 4.727, 12.41], [7.862, 9.688, 6.294], [9.864, 2.401, 6.037], [10.166, 4.627, 9.718], [4.021, 10.445, 8.233], [7.293, 3.114, 5.626], [2.915, 6.08, 5.1], [0.79, 3.459, 9.662], [3.371, 5.82, 8.256], [4.822, 3.277, 6.544], [7.117, 3.914, 8.654], [1.021, 9.976, 9.991], [1.555, 5.878, 5.99], [7.348, 6.197, 10.744], [3.652, 4.265, 8.673], [3.831, 10.454, 5.113], [1.917, 5.953, 7.571], [3.85, 1.557, 8.323], [6.113, 4.17, 6.072], [6.444, 1.774, 12.434], [6.868, 7.452, 9.82], [2.516, 6.065, 12.351], [7.264, 9.313, 13.665], [1.891, 1.73, 5.966], [5.171, 9.845, 7.252], [1.937, 4.18, 10.543], [8.015, 0.734, 6.782], [0.844, 2.901, 6.47], [9.889, 6.195, 9.831], [9.223, 9.119, 5.616], [2.683, 10.059, 7.398], [0.941, 3.118, 8.084], [0.158, 8.817, 9.33], [8.072, 7.984, 8.866], [2.395, 0.167, 5.911], [4.357, 4.564, 11.316], [9.916, 6.145, 13.665], [8.362, 2.306, 6.603], [4.196, 9.96, 9.764], [4.749, 7.971, 5.194], [0.517, 7.113, 5.732], [4.431, 6.442, 5.579], [8.989, 6.655, 8.535], [0.293, 8.938, 7.731], [0.517, 2.063, 10.424], [5.069, 9.499, 5.653], [8.079, 5.63, 17.54], [6.888, 1.936, 19.353], [6.52, 1.994, 15.972], [4.016, 8.901, 21.576], [5.133, 7.153, 21.865], [6.498, 0.15, 23.337], [5.412, 3.734, 19.667], [4.014, 5.406, 21.577], [5.131, 0.152, 21.862], [2.303, 7.241, 14.821], [1.734, -0.089, 15.36], [7.797, 8.895, 22.966], [4.016, 1.904, 21.575], [2.665, 7.151, 19.467], [9.266, 5.399, 21.577], [6.542, 1.896, 21.379], [8.941, 0.146, 23.388], [10.594, 5.439, 18.05], [9.418, 7.151, 18.087], [2.548, 8.9, 22.97], [4.08, 7.117, 18.029], [3.692, 3.653, 23.389], [2.968, 5.366, 17.658], [7.953, 3.726, 19.313], [8.941, 3.644, 23.387], [5.13, 3.654, 21.863], [8.946, 7.147, 23.394], [7.793, 1.895, 22.963], [4.24, 0.166, 17.917], [5.202, 0.218, 16.043], [2.808, 8.708, 17.402], [2.545, 1.902, 22.965], [6.822, 5.442, 19.276], [1.249, 3.652, 23.339], [9.267, 8.895, 21.576], [1.516, 8.926, 19.284], [7.811, 3.66, 15.769], [10.385, 7.147, 21.868], [10.381, 3.647, 21.864], [1.296, 8.89, 21.386], [7.796, 5.396, 22.966], [10.684, 0.146, 19.697], [6.789, 8.872, 19.317], [3.697, 7.154, 23.396], [1.48, 1.88, 19.214], [10.625, 7.308, 19.743], [5.346, 0.082, 19.705], [5.385, 8.845, 17.81], [6.544, 8.893, 21.382], [6.504, 7.147, 23.339], [4.21, 3.668, 17.927], [2.723, 3.544, 19.419], [6.499, 3.65, 23.337], [2.545, 5.402, 22.969], [10.748, 1.845, 17.536], [1.292, 1.896, 21.381], [2.938, 1.957, 17.406], [1.293, 8.581, 15.858], [6.543, 5.397, 21.381], [2.123, 3.263, 14.071], [1.294, 5.396, 21.383], [10.712, 3.528, 19.68], [10.73, 8.884, 17.669], [3.691, 0.153, 23.387], [9.265, 1.894, 21.573], [7.94, 7.146, 19.601], [1.254, 7.146, 23.344], [1.25, 0.152, 23.338], [7.993, 1.935, 17.575], [1.611, 5.272, 19.303], [5.352, 7.132, 19.703], [10.381, 0.146, 21.864], [0.138, 0.288, 12.328], [9.978, 1.516, 14.789], [5.477, 5.525, 17.696], [9.261, 0.113, 17.75], [1.283, 5.33, 14.201], [6.576, 1.536, 14.043], [6.357, 5.356, 15.62], [0.367, 3.94, 15.881], [1.434, 2.024, 15.445], [9.322, 3.761, 17.392], [5.126, 3.466, 16.066], [7.823, 7.097, 15.106], [2.683, 0.123, 19.254], [4.989, 5.248, 13.844], [7.867, 0.119, 19.422], [8.885, 0.192, 13.546], [7.881, 1.213, 11.942], [10.285, 6.976, 16.088], [6.385, 3.396, 12.346], [6.573, 9.002, 15.642], [5.466, 1.857, 17.946], [7.933, 0.128, 15.801], [2.643, 0.78, 11.489], [4.0, 7.357, 13.442]]}, "notes_on_the_results": {"known_limit": "Where our DFT code holds a lanthanide's 4f shell in the core, it uses pslibrary's PAW files with an added f projector. That projector was set by agreement with VASP, so a repeat in VASP isn't wholly independent. "}, "run_times": ["melt and quench of 2 cells with the learned potential PET-MAD, 64 runs (168 atoms): 2,068 to 5,717 s each on 4 vCPUs (AMD EPYC, Intel Xeon).", "r²SCAN relaxation in our DFT code, 128 runs (168 atoms): 324 to 1,745 s each on 16 vCPUs (AMD EPYC, Intel Xeon).", "HSE06 single point in our DFT code, 4 runs (168 atoms): 558 to 1,203 s each on 16 vCPUs (AMD EPYC, Intel Xeon)."]}